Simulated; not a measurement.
{"formula": "SrPt2SnSb", "space_group": "P2_1/m", "property": "Mössbauer parameters", "of": {"nucleus": "121Sb"}, "method": {"name": "r²SCAN", "program": "dft", "known_error": "In our tests its isomer shifts missed 16 measured ones by 0.5 mm/s on average, and its quadrupole couplings missed 83 measured ones of various elements, three of them Sb's, by 10% in the median."}, "notes": ["The parameters are for atoms at rest. Velocities are for the γ ray of 37.13 keV. The coupling is eQVzz, for the ground level's tabulated quadrupole moment Q of −543 mb (Stone, IAEA, INDC(NDS)-0833, 2021).", "The isomer shift is against InSb, from the density at the nucleus by a straight line that is fitted to the measured shifts of 16 sites. In our tests that line put InSb itself at +0.47 mm/s, and not at zero. How well it ranks similar crystals hasn't been tested.", "Spin–orbit coupling is left out, which can move the gradients at and beside Pt, Sn and Sb. In our tests it moved some heavy elements' by next to nothing, and Bi's in Bi₂Se₃ by over half."], "values": {"sites": {"Sb": {"isomer_shift_mm_per_s": 1.37, "quadrupole_coupling_mm_per_s": -1.72, "Vzz_1e21_V_per_m2": 3.92, "asymmetry": 0.19, "Vzz_axis": "at 29° to its shortest bond (to Pt)"}}}, "structure": {"cell": {"a": 4.688, "b": 4.62, "c": 10.682, "beta": 91.97}, "sites": [["Sr", "2e", 0.2404, 0.25, 0.2436], ["Pt", "2e", 0.2621, 0.25, 0.6283], ["Pt", "2e", 0.8062, 0.25, 0.0027], ["Sn", "2e", 0.7525, 0.25, 0.5011], ["Sb", "2e", 0.2916, 0.25, 0.8765]], "relaxed_in": "r²SCAN", "starting_structure": "a calculated one from the Open Quantum Materials Database"}, "ground_state": {"method": "r²SCAN", "program": "dft", "energy_above_hull_meV_per_atom": 16, "magnetic_order": "none"}, "notes_on_the_results": {"notes": ["By Löwdin's projections, Sb's valence shell holds 1.54 s and 3.43 p electrons, of which the p orbital along the axis of Vzz holds 1.12 electrons, and the two across it 1.16 each on average. These counts move charge from anions to cations, so they compare only between sites with like neighbours, and to about 0.03 electron. In our tests an imbalance of under 0.2 electron followed the gradient poorly. In a few test crystals an s electron was worth about −19 mm/s of shift, and a p electron +1."]}, "run_times": {"this_property": ["r²SCAN single point with electric field gradients, 2 runs (10 atoms): 20 s (784 k-points) and 37 s (1,728 k-points) on 16 vCPUs (AMD EPYC).", "r²SCAN single point (10 atoms, 384 k-points): 17 s on 16 vCPUs (AMD EPYC).", "Together these used 20 vCPU-minutes."]}}